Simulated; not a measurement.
{"subject": "A step of wet etching: the Ge–H bond of GeH₂(SiH₃)–H, attacked in water by peracetic acid, as an oxidant, with 3 further water molecules", "context": "The cluster is a free molecule that stands for one site of SiGe, with no lattice to hold it. The etchant is met in mixtures of HF, H₂O₂ and acetic acid. Clusters and etchants are crossed systematically, so this needn't be a workable etch, and one step's rate isn't a film's etch rate.", "cluster_smiles": "[SiH3][GeH2:1][H:2]", "etchant_smiles": "[OH:3][O:4]C(C)=O", "numbered_atoms": "1 is the centre, 2 leaves it, and 3 or an atom like it attacks, and parts from 4. Protons on N, O, S and halogens are free to move, so the names are of the starting forms.", "total_charge": 0, "method": {"search": "A learned potential (OrbMol-v2), with a correction for the solvent that we fitted to DFT, searched at random for the complexes, intermediates and saddles, with protons passing directly or by way of the other molecules. It kept only paths on which the named etchant breaks the named bond, though a water may bind the centre too, and which leave the cluster's other bonds whole. So an attack by another of the molecules, on another bond or on a capping group may be faster. Most of that search ran on a quicker network that we taught to copy the potential, which then refined the lowest. All structures are closed shells, so no path by way of radicals, or of the solid's own electrons and holes, was searched.", "structures_and_vibrations": "B3LYP-D4 in PySCF, in a C-PCM continuum of water with SMD's radii (but at least 2 Å for metals), then converged the lowest candidates, followed each saddle downhill to both its ends by relaxations in short steps, and gave the vibrations, by differences of its forces. Its basis is def2-SVP on H to F, and def2-TZVP on heavier atoms without the main groups' f functions, with diffuse functions on N, chalcogens and halogens. Every structure, vibration and energy here is from DFT or beyond. ", "energies": "Final energies are single points by PySCF, in the def2-TZVPD basis with density fitting, in SMD's continuum of water at 25 °C, with SMD18's radii for Br and I and at least 2 Å for each metal. Elements past Kr have def2's scalar-relativistic core potentials, and there is no other relativity, no spin–orbit coupling and no counterpoise correction. The second continuum is C-PCM, with 1.2 times the van der Waals radii (1.32 Å for H, and at least 2.4 Å for metals) and no surface tensions. The values in a vacuum are on the same structures. There most ions with two or more negative charges don't bind their last electrons, which only the basis holds in. CCSD(T) is a composite estimate of its basis limit in a vacuum, with ωB97M-V's solvation energy added: Hartree–Fock in quadruple zeta, MP2's correlation extrapolated from triple and quadruple zeta (both by PySCF), and Psi4's DLPNO-CCSD(T) less its local MP2 in triple zeta, with its normal cut-offs, but for a tight one on pairs and looser ones on triples. The bases are jun-cc-pV(n+d)Z for H, B to F and Al to Cl, cc-pwCVnZ for the d block, and aug-cc-pwCVnZ less its highest diffuse shell for the heavier p block, with core potentials from Cu on. The d block's outer cores and the heavier p block's d shells are correlated, and other cores are frozen. On 14 small reactions of ours, the local approximation was 0.014 eV (0.6% of their mean size) from canonical CCSD(T) on average, and at most 0.04 eV (3%), and bound every complex a little too weakly.", "charges_and_bond_orders": "Charges, Wiberg's bond orders (both in intrinsic atomic orbitals) and frontier levels are ωB97M-V's in SMD. Atoms are numbered by their lines in that point's own structure, and angles are in degrees.", "free_energies": "A free energy adds to each method's energy the zero-point and thermal terms of a rigid rotor and harmonic oscillator, with Grimme's free-rotor entropy for soft modes, at 1 mol/L. Each state is the lowest arrangement that was found for it, with no symmetry number or entropy of conformers, so values are for one bond. Changes of conformer and of hydrogen bonds, the moves of protons away from an intermediate's centre or within the reactants' and products' complexes, and a metal's uptake of water are all taken to be fast.", "barriers_and_rates": "The barrier is the largest rise in free energy along the path, from the separate reactants, their complex, or any intermediate that is reached before that rise's top. B3LYP-D4, with estimated thermal terms, judges which minima off the path are so reached. But where such a minimum seemed deep enough to raise the barrier, and its way in lay within about 30 kJ/mol of that top, ωB97M-V at 25 °C settles it for all methods. Every method's barrier is along the path that is lowest by ωB97M-V, which needn't be its own lowest. Rates are Eyring's, with no tunnelling or recrossing. The continuum is that of pure water at 25 °C at every temperature, which is a rough stand-in for a hot or concentrated bath, and its own entropy is counted in the energy. Bringing molecules together costs a gas's entropy here, so a barrier from the separate reactants probably grows too fast with temperature, by roughly 15 kJ/mol in 100 K, and these rates give no reliable activation energy."}, "known_errors": "These calculations missed their check against measurements, in every method. On 31 measured rates of molecules in water, ωB97M-V's barriers are 13 kJ/mol (17%) off on average, which is over a hundredfold in rate. It orders 49 of 53 clearly different pairs of molecules' rates rightly, but its differences are about as far off as the measured ones are large. Against 19 etch rates of Si, Ge and their compounds, each taken as one site's barrier, it's 27 kJ/mol (30%) off, and orders only 16 of 21 clear pairs rightly, so it doesn't predict selectivities. Its 22 activation energies are 30 kJ/mol (51%) too low on average. No molecule tested an oxidation, fluoride's attack on Si, or any bond of Si or Ge but Si–O, and nothing tested HfO₂, ZrO₂, a low-k film or any III–V compound but AlN. For bonds of Ge, ωB97M-V rightly makes SiGe slower than Si in TMAH, but with a barrier 40 kJ/mol (46%) too high. That of Ge in H₂O₂ is 57 (83%) too high, which wrongly makes it slower than Si there, though it really etches far faster. In our oxidations by peroxides, ωB97M-V is on average 14 kJ/mol (about 12% of the barrier) above CCSD(T) at 100 highest saddles whose O–O is over 1.7 Å, by up to 49, but on average level with it at 292 shorter ones. So a barrier with a long O–O is probably too high, and its choice between two mechanisms with unlike O–O lengths is unreliable. The products' complex is the lowest oxidised form that was found, which may lie further steps beyond the last saddle. In our own tests, three new searches in place of the one, with an earlier and less thorough way of following them up, moved 102 barriers by 4 kJ/mol (6%) on average, 13 of them by over 10, and by at most 26. Converging and vibrating the structures again in a triple-zeta basis on every atom moved 21 smaller cases' barriers by 1.2 kJ/mol (1.4%) on average, and by at most 4. The forces leave out the grid's response. Adding it, on a finer grid, moved 34 structures' free energies by 0.3 kJ/mol on average (0.4% of a typical barrier), and by at most 3.", "separate_reactants": {"about": "The zero of every level is the cluster alone at 1 mol/L, and the etchant together with its waters at 1 mol/L, each in the continuum.", "cluster": {"centre": "Ge2", "centre's_charge": 0.23, "centre's_neighbours": [{"atoms": "Ge2–H6", "group": "H, which leaves", "length_ang": 1.542, "bond_order": 0.97, "charge": -0.09}, {"atoms": "Ge2–Si1", "group": "SiH₃", "length_ang": 2.39, "bond_order": 1.01, "charge": 0.43, "angle_from_the_leaving_atom": 111}, {"atoms": "Ge2–H7", "group": "H", "length_ang": 1.542, "bond_order": 0.97, "charge": -0.09, "angle_from_the_leaving_atom": 108}, {"atoms": "Ge2–H8", "group": "H", "length_ang": 1.542, "bond_order": 0.97, "charge": -0.09, "angle_from_the_leaving_atom": 108}], "highest_filled_eV": -10.049, "lowest_empty_eV": 1.314}, "etchant_with_its_waters": {"molecules": "C₂H₄O₃ + 3 H₂O", "highest_filled_eV": -11.032}}, "mechanism": "oxidation in one step", "lowest_path_found": [{"point": "the reactants' complex", "molecules": "C₂H₄O₃ + GeSiH₆ + 3 H₂O", "free_energy_at_25_C_kJ_per_mol": {"ωB97M-V": 23.8, "PBE0-D3(BJ)": 23.2, "r²SCAN-D4": 24.6, "LC-ωPBE-D3(BJ)": 22.5, "ωB97M-V in C-PCM": 36.9}, "energy_without_thermal_terms_by_ωB97M-V_kJ_per_mol": -27.6, "centre": "Ge2", "centre's_charge": 0.22, "centre's_neighbours": [{"atoms": "Ge2–H3", "group": "H, which leaves", "length_ang": 1.543, "bond_order": 0.97, "charge": -0.08}, {"atoms": "Ge2–Si1", "group": "SiH₃", "length_ang": 2.389, "bond_order": 1.01, "charge": 0.43, "angle_from_the_leaving_atom": 110}, {"atoms": "Ge2–H15", "group": "H", "length_ang": 1.544, "bond_order": 0.97, "charge": -0.08, "angle_from_the_leaving_atom": 108}, {"atoms": "Ge2–H16", "group": "H", "length_ang": 1.538, "bond_order": 0.97, "charge": -0.09, "angle_from_the_leaving_atom": 108}]}, {"point": "saddle 1", "what": "Between the two ends of its descents, Ge2–O4 forms, H3–O4 forms, Ge2–H3 breaks and O4–O5 breaks.", "unstable_mode_per_cm": "790i", "that_mode_mostly_changes": ["H3–O4", "Ge2–H3"], "free_energy_at_25_C_kJ_per_mol": {"ωB97M-V": 133.9, "PBE0-D3(BJ)": 105.1, "r²SCAN-D4": 71.0, "LC-ωPBE-D3(BJ)": 154.2, "ωB97M-V in C-PCM": 140.7}, "energy_without_thermal_terms_by_ωB97M-V_kJ_per_mol": 93.2, "centre": "Ge2", "centre's_charge": 0.29, "centre's_neighbours": [{"atoms": "Ge2–H3", "group": "H, which leaves", "length_ang": 1.637, "bond_order": 0.66, "charge": 0.02}, {"atoms": "Ge2–Si1", "group": "SiH₃", "length_ang": 2.392, "bond_order": 0.99, "charge": 0.45, "angle_from_the_leaving_atom": 107}, {"atoms": "Ge2–O4", "group": "OH(O)", "length_ang": 2.976, "bond_order": 0.12, "charge": -0.43, "hydrogen_bonds_accepted": 0, "angle_from_the_leaving_atom": 10}, {"atoms": "Ge2–H15", "group": "H", "length_ang": 1.542, "bond_order": 0.97, "charge": -0.07, "angle_from_the_leaving_atom": 104}, {"atoms": "Ge2–H16", "group": "H", "length_ang": 1.538, "bond_order": 0.97, "charge": -0.07, "angle_from_the_leaving_atom": 106}], "other_changing_bonds": [{"atoms": "H3–O4", "length_ang": 1.389, "bond_order": 0.27}, {"atoms": "O4–O5", "length_ang": 1.74, "bond_order": 0.62}]}, {"point": "the products' complex", "molecules": "C₂H₄O₂ + GeSiH₆O + 3 H₂O", "free_energy_at_25_C_kJ_per_mol": {"ωB97M-V": -335.9, "PBE0-D3(BJ)": -335.5, "r²SCAN-D4": -330.3, "LC-ωPBE-D3(BJ)": -338.6, "ωB97M-V in C-PCM": -327.5}, "energy_without_thermal_terms_by_ωB97M-V_kJ_per_mol": -397.9, "centre": "Ge2", "centre's_charge": 0.66, "centre's_neighbours": [{"atoms": "Ge2–H3", "group": "H(O), which leaves", "length_ang": 2.392, "bond_order": 0, "charge": 0.38}, {"atoms": "Ge2–Si1", "group": "SiH₃", "length_ang": 2.397, "bond_order": 0.97, "charge": 0.41}, {"atoms": "Ge2–O4", "group": "OH", "length_ang": 1.839, "bond_order": 0.71, "charge": -0.82, "hydrogen_bonds_accepted": 2}, {"atoms": "Ge2–H15", "group": "H", "length_ang": 1.543, "bond_order": 0.94, "charge": -0.1}, {"atoms": "Ge2–H16", "group": "H", "length_ang": 1.538, "bond_order": 0.95, "charge": -0.09}]}], "barrier": {"at_25_C_kJ_per_mol": {"ωB97M-V": 133.9, "PBE0-D3(BJ)": 105.1, "r²SCAN-D4": 71.0, "LC-ωPBE-D3(BJ)": 154.2, "ωB97M-V in C-PCM": 140.7}, "range_over_the_methods_kJ_per_mol": 83.2, "that_range_as_percent_of_ωB97M-V's_barrier": 62, "by_ωB97M-V_it_runs": "from the separate reactants to saddle 1", "its_parts_by_ωB97M-V_kJ_per_mol": {"energy_in_a_vacuum": 94.6, "the_continuum": -1.4, "zero_point_energy": -4.7, "thermal_enthalpy": 2.8, "minus_T_times_entropy": 42.6}, "the_same_rise_by_the_structures'_B3LYP-D4_kJ_per_mol": 92.8}, "rates": [{"celsius": 25, "barrier_by_ωB97M-V_kJ_per_mol": 133.9, "log10_of_the_rate_per_second_with_1_mol_per_L_of_etchant": {"ωB97M-V": -10.7, "PBE0-D3(BJ)": -5.6, "r²SCAN-D4": 0.4, "LC-ωPBE-D3(BJ)": -14.2, "ωB97M-V in C-PCM": -11.9}, "log10_of_the_dilute_rate_constant_from_the_separate_reactants_by_ωB97M-V_L_per_mol_s": -10.7}, {"celsius": 80, "barrier_by_ωB97M-V_kJ_per_mol": 142.4, "log10_of_the_rate_per_second_with_1_mol_per_L_of_etchant": {"ωB97M-V": -8.2, "PBE0-D3(BJ)": -3.9, "r²SCAN-D4": 1.1, "LC-ωPBE-D3(BJ)": -11.2, "ωB97M-V in C-PCM": -9.2}}], "net_reaction": {"about": "That bond's reaction with the neutral reagent, between separate molecules in the continuum with no explicit water, each at 1 mol/L but for water, which is pure. The path's own products may differ from these, as by taking up water. Against eight measured equilibria, ωB97M-V's net reactions are 28 kJ/mol (109%) too favourable for the four in which HF replaces a borate's OH, and 6 (47%) off on average for the rest.", "smiles": "CC(=O)OO + [SiH3][GeH3] >> CC(=O)O + [OH][GeH2][SiH3]", "free_energy_at_25_C_kJ_per_mol": {"ωB97M-V": -354.8, "PBE0-D3(BJ)": -347.1, "r²SCAN-D4": -340.2, "LC-ωPBE-D3(BJ)": -356.3, "CCSD(T)": -361.1, "ωB97M-V in C-PCM": -346.0}, "energy_without_thermal_terms_by_ωB97M-V_kJ_per_mol": -362.2}, "starts_in_the_search": 7826, "doubts": ["Some of these results are doubtful; see the notes after them."], "series": ["Ge–H, with H or SiH₃ on the centre, in which what changes is the number of SiH₃ groups on the centre", "Ge(SiH₃)–H, with H or OH on the centre, in which what changes is the number of OH groups on the centre", "Ge(SiH₃)–H, with H or F on the centre, in which what changes is the number of F groups on the centre", "GeH₂(SiH₃)–H with each etchant"], "structures_ang": {"the separate cluster": ["Si -0.064 -1.006 -0.659", "Ge 0.063 0.990 0.649", "H -1.444 -1.201 -1.174", "H 0.865 -0.924 -1.816", "H 0.305 -2.189 0.162", "H -0.323 2.220 -0.197", "H 1.495 1.201 1.182", "H -0.896 0.911 1.854"], "the reactants' complex": ["Si 0.940 -1.275 2.197", "Ge 1.395 -1.883 -0.068", "H 0.442 -3.010 -0.519", "O -1.161 1.903 -1.647", "O 0.251 2.055 -1.487", "C 0.650 2.002 -0.198", "C 2.125 2.239 -0.090", "O -0.103 1.799 0.733", "O -2.639 0.636 0.957", "O -2.458 -1.716 -0.417", "O -1.342 -0.528 -2.579", "H 1.787 -0.130 2.617", "H -0.487 -0.918 2.384", "H 1.251 -2.431 3.080", "H 2.842 -2.407 -0.190", "H 1.233 -0.700 -1.037", "H -1.223 0.960 -2.025", "H 2.606 2.302 -1.073", "H 2.563 1.419 0.498", "H 2.281 3.179 0.463", "H -1.780 1.089 0.802", "H -2.682 0.515 1.918", "H -1.799 -2.281 0.014", "H -2.521 -0.907 0.154", "H -1.730 -1.034 -1.815", "H -0.441 -0.877 -2.674"], "saddle 1": ["Si -2.886 1.488 -2.001", "Ge -2.859 -0.115 -0.226", "H -1.355 -0.760 -0.170", "O -0.223 -1.371 0.355", "O 1.245 -2.141 0.882", "C 2.280 -1.762 0.182", "C 3.540 -2.512 0.562", "O 2.275 -0.905 -0.702", "O 0.637 1.202 -1.386", "O -0.190 0.259 2.422", "O -0.144 2.487 0.884", "H -2.239 0.917 -3.207", "H -4.302 1.814 -2.316", "H -2.183 2.724 -1.582", "H -3.781 -1.326 -0.469", "H -3.130 0.479 1.167", "H -0.223 -0.771 1.178", "H 4.345 -1.781 0.726", "H 3.404 -3.136 1.454", "H 3.820 -3.150 -0.291", "H 1.157 0.408 -1.117", "H 1.243 1.723 -1.934", "H -0.169 1.127 1.938", "H 0.657 0.206 2.891", "H -1.038 2.829 0.733", "H 0.120 2.066 0.025"], "the products' complex": ["Si 1.465 -2.766 0.336", "Ge -0.865 -2.582 -0.195", "H -0.696 -0.245 -0.678", "O -1.312 -0.798 -0.138", "O 0.538 0.700 -1.481", "C 1.626 1.038 -1.010", "C 2.837 1.301 -1.856", "O 1.837 1.184 0.282", "O -0.159 0.709 1.853", "O -3.535 0.642 0.462", "O -2.146 2.632 1.750", "H 1.720 -2.166 1.669", "H 2.268 -2.051 -0.686", "H 1.860 -4.198 0.356", "H -1.224 -3.088 -1.608", "H -1.810 -3.195 0.851", "H -2.778 0.067 0.183", "H 2.570 1.318 -2.919", "H 3.570 0.497 -1.675", "H 3.309 2.250 -1.561", "H -0.777 1.480 1.883", "H -0.649 0.049 1.309", "H -2.716 2.004 1.240", "H -4.001 0.865 -0.358", "H -1.941 3.347 1.129", "H 1.009 1.007 0.861"]}, "notes_on_the_results": {"doubts": ["The structures' own method gives a barrier 41 kJ/mol lower, so ωB97M-V's own saddle may lie elsewhere."]}, "run_times": ["search by a learned potential (OrbMol-v2) plus a model of solvation (26 atoms): 727 s on 32 vCPUs (AMD EPYC).", "convergence of saddles, with the descents to their ends, by B3LYP-D4 in C-PCM water, in PySCF (26 atoms): 642 s on 8 vCPUs (AMD EPYC).", "relaxation of the lowest candidates by B3LYP-D4 in C-PCM water, in PySCF, 2 runs (26 atoms): 304 to 442 s each on 8 vCPUs (AMD EPYC).", "vibrations by B3LYP-D4 in C-PCM water, in PySCF, 4 runs (18 to 26 atoms): 214 to 842 s each on 16 vCPUs (AMD EPYC).", "search by a learned potential (OrbMol-v2) plus a model of solvation, 4 runs (8 to 9 atoms): 20 to 279 s each on 4 vCPUs (AMD EPYC).", "relaxation of the lowest candidates by B3LYP-D4 in C-PCM water, in PySCF, 5 runs (8 to 18 atoms): 14 to 246 s each on 4 vCPUs (AMD EPYC).", "vibrations by B3LYP-D4 in C-PCM water, in PySCF, 4 runs (8 to 9 atoms): 50 to 107 s each on 4 vCPUs (AMD EPYC).", "search by a learned potential (OrbMol-v2) plus a model of solvation (18 atoms): 634 s on 16 vCPUs (AMD EPYC).", "def2-TZVPD single points in PySCF, in four functionals in SMD water, and in ωB97M-V also in C-PCM and a vacuum, 8 runs (8 to 26 atoms): 44 to 910 s each on 4 vCPUs (AMD EPYC, Intel Xeon)."]}